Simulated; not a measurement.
{"formula": "Ba5P4", "space_group": "Cmce", "property": "effective masses", "method": {"name": "r²SCAN+rVV10 without spin–orbit coupling or phonons, as the bare bands' conductivity masses, averaged over each edge's carriers at 300 K", "program": "The DFT code and BoltzTraP2 26.3.1", "known_error": "Our tests don't cover masses that fail their checks, or that are from a gap under 0.1 eV."}, "notes": ["The remaining notes are on the crystal's structure and ground state.", "The gap in r²SCAN+rVV10 is typically 20 to 30% too narrow, by our tests."], "caution": "Some of these results are doubtful; see the notes after them.", "values": {"electron_mass_mₑ": null, "hole_mass_mₑ": null}, "structure": {"cell": {"a": 16.523, "b": 8.345, "c": 8.428}, "sites": [["Ba", "4a", 0, 0, 0], ["Ba", "16g", 0.1472, 0.1687, 0.3358], ["P", "8d", 0.1976, 0, 0], ["P", "8f", 0, 0.0976, 0.5962]], "relaxed_in": "r²SCAN+rVV10", "starting_structure": "a calculated one from the Materials Project"}, "ground_state": {"method": "r²SCAN+rVV10", "program": "dft", "energy_above_hull_meV_per_atom": 0, "magnetic_order": "none"}, "notes_on_the_results": {"notes": ["Carrier masses, by BoltzTraP2 on the DFT code's bands in r²SCAN+rVV10 without spin–orbit coupling, whose gap is 1.12 eV. They are averaged over the carriers in all of a band edge's valleys at 300 K, with one relaxation time. Below, k is in the reciprocal axes of the conventional cell. The figures in these notes are only a guide, and aren't given as values.", "Electrons, whose edge lies at a point near k = (0, 0.4, 0.22): 1.50 mₑ along b, 2.23 along c and 9.26 along a, with a harmonic mean of 2.45. Their density-of-states mass, with all bands and valleys, is 6.29 mₑ. At the edge's own wavevector, the next band lies 0.10 eV higher. Among the states within 0.1 eV of the edge, that vertical distance falls to zero.", "Holes, whose edge lies at Γ: 0.47 mₑ along c, 0.90 along b and 6.59 along a, with a harmonic mean of 0.88. Their density-of-states mass, with all bands and valleys, is 1.16 mₑ. At the edge's own wavevector, the next band lies 0.39 eV lower. Among the states within 0.1 eV of the edge, that vertical distance falls to about 0.29 eV.", "These masses aren't settled, since they fail our usual checks: an interpolated band edge lies 16 meV from the calculated one."]}, "run_times": {"this_property": ["r²SCAN+rVV10 single point with band energies, 6 runs (18 atoms, 3×3×3 k-mesh): from 10 s (bands at 24 k-points) to 95 s (bands at 320 k-points) on 16 vCPUs (AMD EPYC), summing to 4.0 min.", "r²SCAN+rVV10 single point with band energies (18 atoms, 3×3×3 k-mesh, bands at 1 k-point): 16 s on 4 vCPUs (AMD EPYC).", "BoltzTraP2, band interpolation and Boltzmann transport (18 atoms, 9 bands, 533 irreducible k-points): 6 s on 4 vCPUs (AMD EPYC).", "Together these used 66 vCPU-minutes."]}}